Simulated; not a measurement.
{"formula": "Gd3MgAlS7", "space_group": "P6_3", "property": "infrared spectrum", "method": {"name": "r²SCAN, from the harmonic vibrations at Γ and the Born charges, with those charges from Berry phases, and with the electronic permittivity in HSE06", "program": "dft", "known_error": "In our tests of r²SCAN on 200 measured infrared and Raman lines of 41 crystals, half of the frequencies were within 1.6% and nine in ten within 7%, soft ones worst, but no intensity was compared with a measurement; none of those tests was on a magnet."}, "notes": ["In our tests HSE06's electronic permittivity was 5% below the measured one in MnO, and 7 to 25% below PBEsol+U's in four oxides.", "By symmetry, the optical modes are 12E2, seen in Raman spectra alone; 11A + 11E1, seen in both Raman and infrared spectra; and 12B, seen in neither.", "Only a few kinds of bond are examined in naming a mode's motion, so it may also stretch others.", "The magnetic order has less symmetry than the atoms, and the modes are averaged over its domains, so any splitting that it causes is left out.", "The lines are at their harmonic, transverse frequencies. Stability away from Γ wasn't calculated. Intensities are areas, averaged over directions and for a mole of the formula as it's written. A relative one has the largest as 100, and is null where symmetry forbids the line. Brackets give the direction of the field that is absorbed. Only the main shares of the kinetic energy are given.", "The remaining notes are on the crystal's structure and ground state.", "The gap in r²SCAN is typically 20 to 30% too narrow, by our tests.", "r²SCAN can choose the wrong magnetic order, or give one to a crystal that really has none."], "caution": "The crystal's structure or ground state is in some doubt; see the notes after the results.", "structure": {"cell": {"a": 9.78, "c": 6.171}, "sites": [["Gd", "6c", 0.1512, 0.38, 0], ["Mg", "2a", 0, 0, 0.3244], ["Al", "2b", "1/3", "2/3", 0.4231], ["S", "2b", "1/3", "2/3", 0.7852], ["S", "6c", 0.0946, 0.5734, 0.2696], ["S", "6c", 0.1024, 0.2413, 0.5843]], "relaxed_in": "r²SCAN", "starting_structure": "a calculated one from the Materials Project"}, "values": {"infrared_active_lines": 22, "strongest_line_cm-1": 251, "its_intensity_km_per_mol": 999, "total_intensity_km_per_mol": 6045, "highest_polar_longitudinal_frequency_cm-1": 496, "lines": [{"frequency_cm-1": 49, "symmetry": "A (∥ c)", "relative_intensity": 0, "raman_active": true, "kinetic_energy": "Gd 89%"}, {"frequency_cm-1": 69, "symmetry": "B", "relative_intensity": null, "raman_active": false, "kinetic_energy": "Gd 94%"}, {"frequency_cm-1": 72, "symmetry": "E2", "relative_intensity": null, "raman_active": true, "kinetic_energy": "Gd 91%"}, {"frequency_cm-1": 78, "symmetry": "E1 (⊥ c)", "relative_intensity": 0, "raman_active": true, "kinetic_energy": "Gd 95%"}, {"frequency_cm-1": 86, "symmetry": "E2", "relative_intensity": null, "raman_active": true, "kinetic_energy": "Gd 91%"}, {"frequency_cm-1": 89, "symmetry": "B", "relative_intensity": null, "raman_active": false, "kinetic_energy": "Gd 82%"}, {"frequency_cm-1": 92, "symmetry": "E1 (⊥ c)", "relative_intensity": 5, "raman_active": true, "kinetic_energy": "Gd 85%"}, {"frequency_cm-1": 98, "symmetry": "E2", "relative_intensity": null, "raman_active": true, "kinetic_energy": "Gd 86%"}, {"frequency_cm-1": 114, "symmetry": "A (∥ c)", "relative_intensity": 18, "raman_active": true, "kinetic_energy": "S 55%, Gd 23%, Mg 21%"}, {"frequency_cm-1": 129, "symmetry": "B", "relative_intensity": null, "raman_active": false, "kinetic_energy": "Gd 96%"}, {"frequency_cm-1": 141, "symmetry": "E1 (⊥ c)", "relative_intensity": 41, "raman_active": true, "kinetic_energy": "S 54%, Al 27%, Gd 18%", "motion": "shifts AlS₄ groups"}, {"frequency_cm-1": 148, "symmetry": "E2", "relative_intensity": null, "raman_active": true, "kinetic_energy": "S 58%, Al 33%", "motion": "shifts AlS₄ groups"}, {"frequency_cm-1": 154, "symmetry": "E1 (⊥ c)", "relative_intensity": 67, "raman_active": true, "kinetic_energy": "S 64%, Gd 22%"}, {"frequency_cm-1": 157, "symmetry": "A (∥ c)", "relative_intensity": 0, "raman_active": true, "kinetic_energy": "Gd 81%"}, {"frequency_cm-1": 162, "symmetry": "A (∥ c)", "relative_intensity": 36, "raman_active": true, "kinetic_energy": "S 68%, Gd 23%", "motion": "shifts AlS₄ groups"}, {"frequency_cm-1": 177, "symmetry": "B", "relative_intensity": null, "raman_active": false, "kinetic_energy": "S 95%", "motion": "turns AlS₄ groups"}, {"frequency_cm-1": 183, "symmetry": "E2", "relative_intensity": null, "raman_active": true, "kinetic_energy": "S 80%, Mg 18%"}, {"frequency_cm-1": 195, "symmetry": "A (∥ c)", "relative_intensity": 7, "raman_active": true, "kinetic_energy": "S 86%"}, {"frequency_cm-1": 196, "symmetry": "E1 (⊥ c)", "relative_intensity": 45, "raman_active": true, "kinetic_energy": "S 93%"}, {"frequency_cm-1": 201, "symmetry": "E2", "relative_intensity": null, "raman_active": true, "kinetic_energy": "S 84%"}, {"frequency_cm-1": 203, "symmetry": "B", "relative_intensity": null, "raman_active": false, "kinetic_energy": "S 67%, Al 18%", "motion": "shifts AlS₄ groups"}, {"frequency_cm-1": 208, "symmetry": "A (∥ c)", "relative_intensity": 0, "raman_active": true, "kinetic_energy": "S 85%"}, {"frequency_cm-1": 217, "symmetry": "E1 (⊥ c)", "relative_intensity": 5, "raman_active": true, "kinetic_energy": "S 94%"}, {"frequency_cm-1": 221, "symmetry": "E2", "relative_intensity": null, "raman_active": true, "kinetic_energy": "S 82%, Mg 15%"}, {"frequency_cm-1": 231, "symmetry": "B", "relative_intensity": null, "raman_active": false, "kinetic_energy": "S 97%"}, {"frequency_cm-1": 234, "symmetry": "E2", "relative_intensity": null, "raman_active": true, "kinetic_energy": "S 92%", "motion": "bends AlS₄ groups"}, {"frequency_cm-1": 235, "symmetry": "E1 (⊥ c)", "relative_intensity": 13, "raman_active": true, "kinetic_energy": "S 95%"}, {"frequency_cm-1": 241, "symmetry": "B", "relative_intensity": null, "raman_active": false, "kinetic_energy": "S 81%"}, {"frequency_cm-1": 251, "symmetry": "E2", "relative_intensity": null, "raman_active": true, "kinetic_energy": "S 75%, Mg 20%"}, {"frequency_cm-1": 251, "symmetry": "A (∥ c)", "relative_intensity": 77, "raman_active": true, "kinetic_energy": "Mg 63%, S 36%", "motion": "stretches Mg–S"}, {"frequency_cm-1": 251, "symmetry": "E1 (⊥ c)", "relative_intensity": 100, "raman_active": true, "kinetic_energy": "S 85%"}, {"frequency_cm-1": 270, "symmetry": "A (∥ c)", "relative_intensity": 10, "raman_active": true, "kinetic_energy": "S 82%, Al 18%", "motion": "bends AlS₄ groups"}, {"frequency_cm-1": 272, "symmetry": "E2", "relative_intensity": null, "raman_active": true, "kinetic_energy": "S 86%"}, {"frequency_cm-1": 274, "symmetry": "B", "relative_intensity": null, "raman_active": false, "kinetic_energy": "S 90%", "motion": "bends AlS₄ groups"}, {"frequency_cm-1": 275, "symmetry": "E1 (⊥ c)", "relative_intensity": 18, "raman_active": true, "kinetic_energy": "S 87%"}, {"frequency_cm-1": 284, "symmetry": "E2", "relative_intensity": null, "raman_active": true, "kinetic_energy": "S 73%, Mg 25%", "motion": "stretches Mg–S"}, {"frequency_cm-1": 295, "symmetry": "A (∥ c)", "relative_intensity": 6, "raman_active": true, "kinetic_energy": "S 93%"}, {"frequency_cm-1": 301, "symmetry": "B", "relative_intensity": null, "raman_active": false, "kinetic_energy": "S 95%"}, {"frequency_cm-1": 339, "symmetry": "E1 (⊥ c)", "relative_intensity": 29, "raman_active": true, "kinetic_energy": "Mg 55%, S 42%", "motion": "stretches Mg–S"}, {"frequency_cm-1": 346, "symmetry": "B", "relative_intensity": null, "raman_active": false, "kinetic_energy": "Mg 56%, S 44%", "motion": "stretches Mg–S"}, {"frequency_cm-1": 358, "symmetry": "A (∥ c)", "relative_intensity": 3, "raman_active": true, "kinetic_energy": "S 99%", "motion": "stretches Al–S symmetrically"}, {"frequency_cm-1": 366, "symmetry": "B", "relative_intensity": null, "raman_active": false, "kinetic_energy": "S 72%, Mg 26%", "motion": "stretches Al–S symmetrically"}, {"frequency_cm-1": 432, "symmetry": "E1 (⊥ c)", "relative_intensity": 72, "raman_active": true, "kinetic_energy": "Al 56%, S 44%", "motion": "stretches Al–S antisymmetrically"}, {"frequency_cm-1": 447, "symmetry": "E2", "relative_intensity": null, "raman_active": true, "kinetic_energy": "Al 57%, S 43%", "motion": "stretches Al–S antisymmetrically"}, {"frequency_cm-1": 472, "symmetry": "A (∥ c)", "relative_intensity": 51, "raman_active": true, "kinetic_energy": "Al 60%, S 40%", "motion": "stretches Al–S antisymmetrically"}, {"frequency_cm-1": 476, "symmetry": "B", "relative_intensity": null, "raman_active": false, "kinetic_energy": "Al 62%, S 38%", "motion": "stretches Al–S antisymmetrically"}]}, "ground_state": {"method": "r²SCAN", "program": "dft", "energy_above_hull_meV_per_atom": 10, "magnetic_order": "antiferromagnetic", "kind_of_order_is_decided_in_this_method": false}, "notes_on_the_results": {"notes": ["The Born charges, as means over directions and each element's atoms, are 4.07 for Gd, 2.07 for Mg, 2.61 for Al and −2.41 for S. A line's dipole needn't follow from the mean Born charges, since their principal values run from −2.96 to −1.88 for S.", "The remaining notes are on the crystal's structure and ground state.", "The magnetic order is undecided, since the lowest states are too close to rank with confidence."]}, "run_times": {"this_property": ["r²SCAN finite-difference Γ-point phonons with their ground state (24 atoms, 45 k-points, spin-polarised): 1.7 h on 16 vCPUs (Intel Xeon).", "r²SCAN single point with Berry-phase polarisation, 73 runs (24 atoms, 45 k-points, spin-polarised): 19 s to 1.8 min each on 16 vCPUs, summing to 67 min.", "HSE06 single point (24 atoms, 12 k-points, spin-polarised): 83 s on 16 vCPUs (Intel Xeon).", "HSE06 DFPT permittivity and Born charges with their ground state (24 atoms, 12 k-points, further k-points of its own for the field's response, spin-polarised): 26 min on 32 vCPUs (Intel Xeon).", "Together these used 59 vCPU-hours."]}}